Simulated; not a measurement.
{"material": "amorphous SiO₂/largely crystalline HfO₂ with an oxide layer of 50% La and 50% Zr", "family": "dipole layers between amorphous silica and largely crystalline hafnia", "design": {"dopant": "Zr", "codopant": "La", "share": 50}, "added_cations_1e14_per_cm2": {"La": 3.63, "Zr": 3.63}, "method": "Learned potentials made this structure. NEP89 quenched the two films, and PET-MAD relaxed them, and then, with every mass set to 25 u, melted the middle of the stack at 5000 K, held it at 3200 K for 4.5 ps, cooled it to 1400 K in 9 ps and then to 100 K, and relaxed it. r²SCAN at 500 eV (PAW, Γ point, dipole correction) then relaxed it for up to 12 steps, towards 0.12 eV/Å. Atoms tagged 0 stayed where the potentials put them, and those tagged 2 moved as one body. The undoped stacks' and crystalline oxides' values were calculated beforehand in the DFT code, with the same PAW files. A threshold shift is the vacuum step of a blank, which is the same stack with a layer of HfO₂, less this stack's.", "check_against_measurements": "This method missed its check: for six elements, differences between mean shifts were 0.32 V off, where 0.25 was allowed and predicting no change gives 0.44. That supports a large change's direction, and not its size. The other quantities are unchecked. No measured shift was compared for Zr.", "limits": "There is no silicon channel, gate metal or fixed charge, and the layer was put at the interface by hand. The potentials have no explicit long-range electrostatics. PET-MAD's energies favour large dipoles more than r²SCAN's do, so it probably exaggerates differences between layers. The slab's free faces can set its gap. The melt's height is fixed by an assumed volume for each oxide, which the added thickness mostly repeats.", "note": "This is one small glass. Its step scatters from glass to glass by 0.6 to 1.2 V, depending on the layer, so only the mean of many is a prediction. A state's shares are as the DFT code divides it among the atoms, and another division would give other shares.", "zero_of_the_shifts": "The blank only adds HfO₂ to HfO₂, which should shift nothing, yet its vacuum step lies 0.26 ± 0.05 V from that of the stack with no layer, for an unknown cause. So the zero of these shifts is unsure by about that much, and those from the blank were mostly more negative than the measured ones.", "threshold_shift_of_all_cells_V": {"mean": -0.437, "standard_error": 0.067, "cells": 128, "mean_from_the_stack_with_no_layer": -0.173}, "r2SCAN": {"vacuum_step_hafnia_less_silica_eV": -1.417, "slab_gap_eV": 4.175, "highest_filled_state_shares": {"O": 0.95, "Si": 0.0, "Hf": 0.04, "La": 0.0, "Zr": 0.0}, "lowest_empty_state_shares": {"O": 0.38, "Si": 0.01, "Hf": 0.18, "La": 0.21, "Zr": 0.22}, "threshold_shift_V": -0.201, "largest_force_left_eV_per_angstrom": 0.114, "dopants": {"La": {"effective_coordination_number": 4.86, "oxygen_bond_angstrom": 2.386, "share_of_its_oxygens_on_Si": 0.28, "share_of_its_oxygens_on_Hf": 0.56}, "Zr": {"effective_coordination_number": 5.22, "oxygen_bond_angstrom": 2.1, "share_of_its_oxygens_on_Si": 0.22, "share_of_its_oxygens_on_Hf": 0.61}}, "Si_O_Si_bridges": 43, "oxygens_on_one_Si": 9, "O_O_bonds": 0}, "structure_from_the_learned_potentials": {"cell_angstrom": [10.5, 10.5, 29.0], "elements": "O O O O Si O Si O O O O O Si O O Si Si Si O Si Si O O O Si O Si O O Si O O O Si O O O O O Si Si O O Si O O O O O Si Si O O O O O O Si Si O Si O O O Si Si O O Si O O Si O O Hf Hf O O O O O O O O O Hf Hf O Hf O Hf Hf Hf Hf O O Hf O Hf O O O O O O O O Hf Hf O Hf Hf Hf O O O Hf O O O O O O Hf O Hf O O O O O O Hf Hf O O O Hf O O O O Hf Hf O La O Zr O O Zr La O O O O Zr O O O La O O La Zr O", "tags": "1011000011011110101110010000111011011111000100010111010000001110010100101121121211222112121112222122121112122222112222212112111112122121111222121111111111111111111111", "positions_angstrom": [[2.49, 7.324, 10.454], [8.443, 6.073, 7.582], [1.445, 7.749, 13.007], [1.537, 10.209, 12.132], [9.724, 2.888, 8.064], [2.887, 0.908, 7.768], [4.263, 3.494, 6.736], [10.034, 6.24, 5.573], [0.812, 9.604, 9.746], [3.943, 3.094, 11.775], [4.219, 4.968, 6.069], [9.787, 8.601, 11.961], [3.521, 1.757, 9.016], [3.986, 7.933, 12.507], [9.971, 3.662, 13.615], [7.697, 0.242, 5.594], [3.898, 4.694, 11.587], [8.454, 5.959, 5.949], [9.157, 1.875, 9.137], [2.66, 7.163, 12.099], [6.076, 5.044, 13.58], [3.634, 6.554, 7.931], [2.22, 6.694, 5.767], [7.477, 1.457, 10.967], [1.938, 1.7, 6.682], [7.77, 4.581, 5.359], [6.352, 8.117, 5.853], [4.83, 7.526, 5.709], [9.728, 6.842, 9.925], [6.139, 0.654, 10.452], [8.94, 3.556, 11.246], [3.028, 2.708, 5.98], [8.921, 8.863, 8.741], [10.083, 5.929, 8.642], [8.655, 2.882, 6.876], [10.302, 1.245, 11.246], [7.565, 4.525, 13.312], [6.016, 6.485, 14.341], [3.669, 5.101, 10.049], [8.966, 2.042, 10.714], [7.491, 9.409, 8.237], [9.236, 10.458, 5.15], [0.541, 7.594, 7.667], [0.55, 9.093, 12.879], [6.641, 9.567, 5.121], [3.904, 3.24, 8.328], [10.012, 4.357, 8.698], [6.683, 9.874, 9.595], [6.643, 8.289, 7.436], [2.747, 6.199, 9.277], [9.027, 4.446, 12.62], [2.33, 1.396, 10.156], [7.672, 0.173, 7.228], [7.504, 7.5, 11.49], [0.144, 10.117, 7.435], [0.609, 8.67, 5.266], [5.844, 3.1, 6.565], [0.024, 8.908, 8.515], [0.727, 7.261, 6.067], [7.322, 1.73, 5.041], [9.065, 7.233, 11.401], [2.762, 5.539, 12.424], [1.293, 5.729, 8.788], [1.306, 0.767, 5.51], [0.179, 10.134, 5.804], [1.144, 0.4, 10.713], [0.671, 2.4, 7.483], [9.516, 5.947, 12.3], [3.73, 6.478, 6.333], [7.495, 7.1, 5.307], [4.99, 1.305, 9.513], [7.357, 3.101, 5.948], [5.246, 5.309, 20.307], [5.394, 0.175, 18.236], [7.563, 7.051, 23.53], [1.281, 3.588, 19.838], [0.019, 5.302, 20.293], [8.711, 1.802, 23.958], [5.424, 3.541, 18.393], [9.037, 3.553, 22.145], [7.809, 1.765, 19.994], [2.887, 0.052, 18.299], [3.461, 5.298, 23.956], [1.064, 3.549, 21.953], [1.024, 8.801, 23.911], [1.392, 0.044, 19.85], [9.356, 1.709, 18.41], [8.712, 8.8, 23.959], [6.793, 3.522, 19.858], [6.312, 3.554, 21.946], [3.934, 8.79, 18.597], [5.335, 0.035, 16.026], [1.341, 6.976, 19.834], [7.564, 3.551, 23.532], [3.467, 8.805, 23.955], [6.271, 8.803, 23.9], [4.903, 8.804, 22.425], [8.095, 7.778, 17.166], [10.155, 8.802, 22.436], [3.466, 1.802, 23.954], [2.422, 8.782, 20.063], [3.783, 3.551, 22.138], [10.421, 8.789, 20.363], [2.862, 3.547, 18.133], [2.469, 1.844, 20.043], [3.787, 7.052, 22.145], [1.268, 3.874, 15.842], [4.902, 1.803, 22.425], [7.566, 0.05, 23.532], [1.022, 1.803, 23.913], [10.154, 1.802, 22.437], [2.316, 3.55, 23.535], [6.683, 0.051, 19.793], [0.034, 7.203, 18.277], [9.036, 7.055, 22.14], [6.266, 5.302, 23.902], [2.316, 7.051, 23.536], [6.313, 7.05, 21.944], [1.065, 7.054, 21.952], [6.682, 9.099, 15.164], [3.786, 0.054, 22.138], [4.687, 8.658, 16.651], [2.915, 2.44, 14.232], [2.321, 0.051, 23.537], [0.014, 3.409, 18.318], [6.633, 6.951, 19.938], [9.698, 1.535, 16.351], [5.538, 6.908, 18.277], [5.252, 1.778, 20.279], [1.019, 5.306, 23.904], [2.906, 7.04, 18.339], [8.709, 5.304, 23.955], [4.9, 5.301, 22.427], [4.013, 5.33, 18.586], [6.27, 1.804, 23.899], [5.201, 8.812, 20.216], [7.769, 5.343, 19.567], [3.969, 1.796, 18.666], [2.513, 5.237, 20.004], [9.039, 0.051, 22.146], [1.065, 0.05, 21.956], [6.314, 0.051, 21.946], [9.306, 8.785, 18.683], [10.15, 5.305, 22.431], [4.362, 5.151, 16.531], [9.267, 5.246, 17.637], [7.158, 5.203, 16.385], [6.344, 3.337, 16.5], [10.48, 9.84, 14.199], [0.072, 10.369, 18.302], [3.132, 3.672, 15.922], [5.97, 8.598, 12.785], [5.411, 3.699, 14.378], [8.074, 10.46, 18.155], [10.454, 1.711, 20.25], [4.412, 2.034, 16.549], [6.285, 7.203, 16.29], [7.873, 3.146, 17.896], [5.425, 0.403, 11.89], [4.474, 0.201, 14.302], [8.711, 10.141, 15.716], [7.733, 8.671, 19.966], [5.333, 5.232, 12.158], [0.585, 2.062, 14.498], [4.573, 1.932, 13.301], [6.85, 1.405, 15.739]]}, "structure_after_r2SCAN": {"cell_angstrom": [10.5, 10.5, 29.0], "elements": "O O O O Si O Si O O O O O Si O O Si Si Si O Si Si O O O Si O Si O O Si O O O Si O O O O O Si Si O O Si O O O O O Si Si O O O O O O Si Si O Si O O O Si Si O O Si O O Si O O Hf Hf O O O O O O O O O Hf Hf O Hf O Hf Hf Hf Hf O O Hf O Hf O O O O O O O O Hf Hf O Hf Hf Hf O O O Hf O O O O O O Hf O Hf O O O O O O Hf Hf O O O Hf O O O O Hf Hf O La O Zr O O Zr La O O O O Zr O O O La O O La Zr O", "tags": "1011000011011110101110010000111011011111000100010111010000001110010100101121121211222112121112222122121112122222112222212112111112122121111222121111111111111111111111", "positions_angstrom": [[2.506, 7.157, 10.49], [8.443, 6.073, 7.582], [1.766, 7.669, 13.074], [1.764, 10.116, 12.037], [9.724, 2.888, 8.064], [2.887, 0.908, 7.768], [4.263, 3.494, 6.736], [10.034, 6.24, 5.573], [0.913, 9.527, 9.703], [3.931, 2.876, 11.907], [4.219, 4.968, 6.069], [10.078, 8.438, 11.97], [3.535, 1.753, 9.007], [4.266, 7.643, 12.349], [10.213, 3.582, 13.779], [7.697, 0.242, 5.594], [3.987, 4.474, 11.627], [8.454, 5.959, 5.949], [9.205, 1.85, 9.139], [2.859, 6.97, 12.092], [6.29, 4.644, 13.545], [3.634, 6.554, 7.931], [2.22, 6.694, 5.767], [7.503, 1.44, 10.955], [1.938, 1.7, 6.682], [7.77, 4.581, 5.359], [6.352, 8.117, 5.853], [4.83, 7.526, 5.709], [9.84, 6.822, 9.903], [6.169, 0.618, 10.423], [9.254, 3.378, 11.324], [3.028, 2.708, 5.98], [8.925, 8.87, 8.758], [10.152, 5.92, 8.608], [8.655, 2.882, 6.876], [10.319, 0.999, 11.231], [7.818, 4.355, 13.225], [6.199, 6.011, 14.426], [3.712, 4.967, 10.096], [9.047, 1.915, 10.722], [7.491, 9.409, 8.237], [9.236, 10.458, 5.15], [0.541, 7.594, 7.667], [0.851, 8.971, 12.825], [6.641, 9.567, 5.121], [3.904, 3.24, 8.328], [10.012, 4.357, 8.698], [6.693, 9.843, 9.583], [6.643, 8.289, 7.436], [2.802, 6.081, 9.282], [9.322, 4.295, 12.674], [2.33, 1.401, 10.129], [7.672, 0.173, 7.228], [7.762, 7.343, 11.621], [0.144, 10.117, 7.435], [0.609, 8.67, 5.266], [5.844, 3.1, 6.565], [0.024, 8.908, 8.515], [0.727, 7.261, 6.067], [7.322, 1.73, 5.041], [9.313, 7.085, 11.441], [2.906, 5.368, 12.478], [1.358, 5.663, 8.707], [1.306, 0.767, 5.51], [0.179, 10.134, 5.804], [1.225, 0.313, 10.667], [0.671, 2.4, 7.483], [9.83, 5.785, 12.287], [3.73, 6.478, 6.333], [7.495, 7.1, 5.307], [5.004, 1.303, 9.524], [7.357, 3.101, 5.948], [6.015, 4.615, 20.326], [6.097, -0.489, 18.256], [8.385, 6.32, 23.554], [1.969, 2.885, 19.881], [0.797, 4.595, 20.374], [9.533, 1.071, 23.982], [6.042, 2.859, 18.463], [9.859, 2.822, 22.169], [8.543, 1.11, 20.002], [3.598, -0.65, 18.335], [4.283, 4.567, 23.98], [1.885, 2.818, 21.977], [1.846, 8.07, 23.935], [2.114, -0.668, 19.854], [10.024, 1.056, 18.453], [9.534, 8.069, 23.983], [7.533, 2.876, 19.828], [7.134, 2.823, 21.97], [4.648, 8.076, 18.637], [5.842, -0.491, 16.041], [2.04, 6.257, 19.844], [8.385, 2.821, 23.556], [4.289, 8.074, 23.979], [7.093, 8.072, 23.924], [5.725, 8.073, 22.449], [8.768, 7.21, 17.045], [10.977, 8.071, 22.46], [4.288, 1.071, 23.978], [3.163, 8.066, 20.08], [4.604, 2.821, 22.162], [11.178, 8.062, 20.344], [3.426, 2.834, 18.238], [3.206, 1.121, 20.117], [4.609, 6.321, 22.169], [1.638, 3.515, 16.017], [5.724, 1.073, 22.449], [8.388, -0.681, 23.556], [1.844, 1.072, 23.937], [10.976, 1.072, 22.461], [3.138, 2.819, 23.559], [7.408, -0.633, 19.802], [0.673, 6.417, 18.29], [9.857, 6.324, 22.164], [7.088, 4.572, 23.926], [3.138, 6.321, 23.56], [7.135, 6.319, 21.968], [1.887, 6.324, 21.976], [7.197, 8.576, 15.142], [4.608, -0.677, 22.162], [5.288, 8.062, 16.656], [3.172, 1.845, 14.456], [3.143, -0.68, 23.561], [0.602, 2.777, 18.426], [7.371, 6.254, 19.933], [10.276, 1.01, 16.387], [6.209, 6.258, 18.27], [6.012, 1.046, 20.312], [1.84, 4.575, 23.928], [3.589, 6.326, 18.356], [9.531, 4.573, 23.979], [5.722, 4.57, 22.451], [4.712, 4.643, 18.662], [7.092, 1.074, 23.923], [5.964, 8.11, 20.231], [8.502, 4.679, 19.5], [4.671, 1.09, 18.749], [3.261, 4.535, 20.068], [9.861, -0.679, 22.17], [1.887, -0.68, 21.98], [7.136, -0.68, 21.97], [10.042, 8.072, 18.654], [10.972, 4.574, 22.455], [4.95, 4.318, 16.607], [10.0, 4.514, 17.335], [7.72, 4.597, 16.302], [6.854, 2.773, 16.515], [10.834, 9.74, 14.142], [0.764, 9.694, 18.299], [3.494, 3.018, 16.147], [6.178, 8.401, 12.836], [5.773, 3.179, 14.245], [8.776, 9.795, 18.204], [11.208, 0.996, 20.267], [4.935, 1.393, 16.62], [6.893, 6.665, 16.26], [8.462, 2.507, 17.87], [5.486, 0.23, 11.827], [5.048, -0.197, 14.292], [9.207, 9.576, 15.788], [8.489, 7.944, 19.931], [5.483, 4.875, 12.161], [0.818, 1.796, 14.47], [4.744, 1.585, 13.278], [7.384, 0.845, 15.805]]}, "run_times": ["melt and quench of 2 cells with the learned potential PET-MAD, 64 runs (166 atoms): 2,901 to 5,282 s each on 4 vCPUs (AMD EPYC, Intel Xeon).", "r²SCAN relaxation, 128 runs (166 atoms): 140 to 1,942 s each on 16 vCPUs (AMD EPYC, Intel Xeon).", "HSE06 single point, 4 runs (166 atoms): 425 to 568 s each on 16 vCPUs (AMD EPYC)."]}